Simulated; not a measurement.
{"formula": "AgPF6", "space_group": "Fm-3m", "property": "band gap under pressure", "method": {"name": "r²SCAN, from cells of slightly less and more volume with the shape and atoms relaxed, at 0 K", "program": "dft", "known_error": "In our tests of r²SCAN on nine mostly stiff crystals without moments, the gap's dE/d ln V was on average 1.0 eV from the measured one and its dE/dP 7 meV per GPa, though a soft crystal's error per GPa can be many times that."}, "notes": ["The remaining notes are on the crystal's structure and ground state.", "r²SCAN puts Cu's and Ag's filled d levels too high, so such a compound's gap is typically 1 to 2 eV too narrow, and can close."], "caution": "The crystal's structure or ground state is in some doubt; see the notes after the results.", "structure": {"cell": {"a": 8.142}, "sites": [["Ag", "4a", 0, 0, 0], ["P", "4b", 0.5, 0.5, 0.5], ["F", "24e", 0.3014, 0, 0]], "relaxed_in": "r²SCAN", "starting_structure": "a calculated one from the Materials Project"}, "values": {"gap_slope_with_pressure_meV_per_GPa": -58.0, "gap_slope_with_log_volume_eV": 1.8, "least_direct_gap_slope_with_log_volume_eV": 1.79, "hydrostatic_bulk_modulus_GPa": 31.1}, "ground_state": {"method": "r²SCAN", "program": "dft", "energy_above_hull_meV_per_atom": 34, "band_gap_eV": 3.9, "magnetic_order": "none"}, "notes_on_the_results": {"notes": ["With 2% less and more volume (steps of 0.02 in ln V), and the shape and atoms relaxed, the pressure changes by +0.67 and −0.57 GPa, which is a bulk modulus of 31.1 GPa.", "The r²SCAN gap changes by −36 meV when squeezed and by +36 meV when stretched, so dE/d ln V is 1.80 eV and dE/dP is −58.0 meV per GPa.", "The gap stays direct, so the least direct gap has nearly the same slope.", "The remaining notes are on the crystal's structure and ground state.", "The crystal lies 34 meV per atom above another structure of this formula, one from Alexandria in space group R-3."]}, "run_times": {"this_property": ["r²SCAN relaxation in a fixed cell, 3 runs (8 atoms, 7×7×7 k-mesh): from 4 s (1 step) to 11 s (3 steps) on 4 vCPUs, summing to 26 s.", "r²SCAN single point with band energies, 3 runs (8 atoms, 4×4×4 k-mesh, bands at 23 k-points): 6 to 8 s each on 4 vCPUs (AMD EPYC), summing to 20 s.", "Together these used 3.1 vCPU-minutes."]}}